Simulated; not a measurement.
{"formula": "Ti2Ni2GaSb", "space_group": "I-42d", "property": "point defect", "of": {"defect": "Ga vacancy"}, "method": {"name": "r²SCAN supercell at one k-point, searched from several starting structures in PBEsol, corrected for its size, and set against HSE06's band edges", "program": "VASP 6.6.1, with our DFT code for the band edges and the permittivity, and pydefect 0.10.1 for the correction"}, "notes": ["Charges from +3 to −3 were calculated, in a supercell of 60 atoms whose images lie 10.8 Å apart. There, at one mean-value k-point, away from Γ, VASP relaxed 17 defect structures with PBEsol, and then, with r²SCAN, the best at each charge that the defect held. A relaxation stops, often at its first step in the second functional, once it is predicted to gain under 4 meV more in the first or 8 meV in the second, and that gain is counted. One that runs out of steps may have up to 50 meV left. The size correction (after Kumagai and Oba) uses a static permittivity of 28 to 29 by axis.", "The remaining notes are on the crystal's structure and ground state.", "In an intermetallic compound, boride, carbide or silicide of a transition metal, the gap in r²SCAN can be too wide as well as too narrow."], "caution": "Some of these results are doubtful; see the notes after them.", "structure": {"cell": {"a": 5.783, "c": 11.537}, "sites": [["Ti", "8c", 0, 0, 0.2422], ["Ni", "8d", 0.2453, 0.25, 0.125], ["Ga", "4a", 0, 0, 0], ["Sb", "4b", 0, 0, 0.5]], "relaxed_in": "r²SCAN", "starting_structure": "a calculated one from the Open Quantum Materials Database"}, "values": {"host_band_gap_eV": 0.71, "stable_charges": [3, 2, 1, 0], "further_charges_may_be_stable": true, "transition_levels": [{"charges": "+3/+2", "above_valence_band_eV": 0.2, "below_conduction_band_eV": 0.51}, {"charges": "+2/+1", "above_valence_band_eV": 0.3, "below_conduction_band_eV": 0.41}, {"charges": "+1/0", "above_valence_band_eV": 0.41, "below_conduction_band_eV": 0.3}], "formation_energy_with_fermi_level_at_valence_band_top_eV": {"+3": 2.5, "+2": 2.69, "+1": 2.99, "0": 3.4, "-1": 4.12}, "formation_energy_with_fermi_level_in_mid_gap_eV": 3.35, "growth_for_these_energies": {"favours_the_defect": "most", "chemical_potentials_from_elements_at_0_K_eV": {"Ga": -1.2}, "in_equilibrium_with": ["solid Ti₃Ni₄Sb₄ from OQMD", "solid TiNi₃ from the Materials Project", "solid Ti₁₀NiSb₅ (structure by analogy)"]}, "opposite_growth": {"chemical_potentials_from_elements_at_0_K_eV": {"Ga": -0.23}, "in_equilibrium_with": ["solid Ti₃Ni₄Sb₄ from OQMD", "solid Ni₂Ga₃ from the Materials Project", "solid TiGa₂ from the Materials Project"], "adds_to_formation_energy_eV": 0.97}, "unpaired_electrons": {"+3": 0, "+2": 1, "+1": 2, "0": null}, "capture_of_a_carrier": {"charge_before": 0, "captures": "hole", "zero_phonon_line_eV": 0.41, "relaxation_energy_eV": 0.09, "mean_phonon_energy_meV": null, "huang_rhys_factor": null, "classical_barrier_to_nonradiative_capture_eV": null, "emission_peak_if_radiative_eV": 0.32, "emission_width_at_300_K_eV": 0.16}}, "ground_state": {"method": "r²SCAN", "program": "our DFT code", "energy_above_hull_meV_per_atom": 0, "magnetic_order": "none"}, "notes_on_the_results": {"notes": ["Aligned by the mean electrostatic potential, HSE06's valence-band top lies 0.16 eV below r²SCAN's, and its conduction-band bottom 0.06 eV below r²SCAN's, whose gap is 0.61 eV with the supercell's settings. These values leave out spin–orbit coupling, which hardly changes the ground state's gap. Unless it is said below, a deep level stays put while those edges move, so its depth changes by that edge's shift.", "No negative state was found to be stable in the gap (though the crossing (0/−1) lies only 0.01 eV inside the conduction band).", "At a charge of +1, with two unpaired electrons and 53% of the atoms' spin on three Ti, its 4 nearest Ni (at first 2.49 Å away) move by under 0.05 Å on average, and its 6 nearest Ti (at first 2.79 to 2.89 Å away) move about 0.05 Å outwards. At a charge of 0, with three unpaired electrons and 76% of the atoms' spin on six Ti, its 4 nearest Ni (at first 2.49 Å away) move by under 0.05 Å on average, and its 6 nearest Ti (at first 2.79 to 2.89 Å away) move by under 0.05 Å on average. At a charge of +2, with one unpaired electron and 33% of the atoms' spin on one Ti, its 4 nearest Ni (at first 2.49 Å away) move about 0.05 Å inwards, and its 6 nearest Ti (at first 2.79 to 2.89 Å away) move about 0.1 Å outwards. At a charge of +3, its 4 nearest Ni (at first 2.49 Å away) move about 0.05 Å inwards, and its 6 nearest Ti (at first 2.79 to 2.89 Å away) move about 0.1 Å outwards.", "At a charge of 0 the defect can capture a hole from the valence-band top, which frees 0.41 eV. The atoms then move, by 1.5 amu^½ Å in mass-weighted distance, and give 0.09 eV to phonons, so the emission peaks at 0.32 eV. Of that relaxation, 0.02 eV is the correction for the cell's size, mostly for the ions' polarisation beyond it. The motion and its forces are only those within the cell. They relax too little within the cell for the phonons' energy to be told from noise, but by a classical estimate the band is 0.16 eV wide at half its height at 300 K. As it came, that energy is 20 meV, for a Huang–Rhys factor of 4.7, which is only for information. The two states' parabolas cross 0.27 eV up, which is the classical barrier to capture without light. Any error in HSE06's gap passes into these energies. With so little relaxation the barrier can't be told from noise either. In our tests in GaN, this method's emission peaks were 0.15 to 0.9 eV too low.", "The spin isn't settled, since with one unpaired electron the charge of 0 lies only about 0.08 eV higher than with three. That near the valence-band top, and at so high a charge, (+3/+2) and (+2/+1) may not lie in the gap at all, given the error of the correction for the cell's size.", "These further numbers aren't settled. A state at a charge of −2 isn't counted, since a carrier is too loosely held for this method to be trusted on its energy. If it is counted, then by r²SCAN's own states, at +3, +2, +1, 0, −1, −2 and −3, (0/−2) lies 0.00 eV below the conduction-band bottom. A carrier in a wide orbital is counted from its band edge there, and moves with it from r²SCAN to HSE06. The energy of so spread an electron depends on the cell. At its one k-point, the perfect crystal's lowest empty level lies 0.12 eV above the conduction-band bottom.", "These numbers aren't settled, and are only for information. With the Fermi level at the valence-band top, the formation energy came out at 5.87 eV at a charge of −3.", "The charges +2 and +1 are stable by 0.06 eV at most, which is within this method's error, so they may not all be stable. Each charge's spin was chosen at a k-point that splits degenerate levels, and in PBEsol unless another came close there, so a higher one may be the true one."], "on_the_method": {"known_error": "This sort of defect wasn't checked systematically, but donors' levels deeper than 0.1 eV were 0.4 eV from measured ones on average, and anion vacancies' 0.6 eV; formation energies were 0.5 eV off for Schottky and Frenkel pairs, nearly all in halides, and a like calculation of neutral oxygen vacancies was 0.8 eV off."}}, "run_times": {"this_property": ["Our DFT code, r²SCAN single point (12 atoms, 75 k-points): 10 s on 4 vCPUs (AMD EPYC).", "Our DFT code, HSE06 single point with band energies (12 atoms, 75 k-points, bands at 2 k-points): 1.9 min on 16 vCPUs (AMD EPYC).", "Our DFT code, r²SCAN single point with band energies (12 atoms, 5×5×5 k-mesh, bands at 4 k-points): 13 s on 4 vCPUs (AMD EPYC).", "Our DFT code, r²SCAN DFPT Γ-point phonons, permittivity and Born charges with their ground state (12 atoms, 200 k-points, further k-points of its own for the field's response): 89 s on 16 vCPUs (AMD EPYC).", "pydefect, finite-size charge corrections, 22 runs: 2 to 3 s each on 4 vCPUs (AMD EPYC), summing to 50 s.", "Its runs, timed or not, include those on the perfect crystal, and any on an element, but not those behind its hull of competing phases."]}}